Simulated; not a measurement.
{"formula": "Sc3Hf5", "space_group": "Pmm2", "property": "relaxed structure and formation energy", "method": {"name": "r²SCAN", "program": "dft", "known_error": "On alloys and other crystals with few anions or none in our tests, it missed measured formation enthalpies by 0.05 eV per atom and volumes by 1.5% on average. Its competing phases and elements may have used any of our builds. Put on one zero, their energies agreed within 0.13 meV per atom in nine of ten, but about one magnetic run in fifty ended in another state."}, "notes": ["A learned potential took the relaxation's first steps, and DFT finished it. No distortion of lower symmetry was looked for, except any that an order of spins or orbitals brings, so the crystal may be unstable against one.", "The values with spin–orbit coupling rest on a further run, with no atom moved and the spins started along c. All the others leave it out.", "The hull is built from a list of measured and predicted phases of these elements, in the same method. Most of those were relaxed by a learned potential and then loosely by DFT, which in a few left the potential's cell as it was.", "In our tests the cohesive energies of 22 transition metals missed by 0.4 eV per atom on average, and a compound carries its elements' errors in proportion.", "The states at the Fermi level are averaged over about 0.1 eV.", "A label such as Sc1 counts that element's sites, in the structure's order.", "The formation energy is relative to hcp Sc (ferromagnetic in r²SCAN, unlike the real metal; the moments lower that metal by about 40 meV per Sc atom) and hcp Hf.", "Our list of phases has no other structure of this formula, so none was compared."], "caution": "Some of these results are doubtful; see the notes after them.", "values": {"formation_energy_eV_per_atom": 0.011, "energy_above_hull_meV_per_atom": 16, "cohesive_energy_eV_per_atom": 5.48, "band_gap_eV": 0.0, "states_at_fermi_level_per_eV_per_atom": 0.87, "unenhanced_sommerfeld_coefficient_mJ_per_K2_per_mol_of_atoms": 2.06, "density_g_per_cm3": 9.25, "volume_Å3_per_atom": 23.06, "magnetic_order": "ferromagnetic", "kind_of_order_is_decided_in_this_method": false, "net_moment_μB_per_formula_unit": 0.26, "formation_energy_with_spin_orbit_eV_per_atom": 0.009, "band_gap_with_spin_orbit_eV": 0.0, "dimensions_of_bonding": 3, "is_polar": true, "nearest_neighbours_Å": {"Hf–Hf": 3.12, "Sc–Hf": 3.14, "Sc–Sc": 3.17}, "neighbours": {"Sc1": "6 Hf (4 at 3.16 and 2 at 3.24 Å) and 6 Sc (2 at 3.17, 2 at 3.22 and 2 at 3.39 Å) [anticuboctahedron]", "Sc2": "8 Sc (2 at 3.17, 4 at 3.19 and 2 at 3.22 Å) and 4 Hf (2 at 3.31 and 2 at 3.34 Å) [anticuboctahedron]", "Sc3": "4 Hf (2 at 3.14 and 2 at 3.20 Å) and 8 Sc (4 at 3.19, 2 at 3.22 and 2 at 3.39 Å) [anticuboctahedron]", "Hf1 and Hf3": "10 Hf at 3.12 to 3.22 Å and 2 Sc at 3.20 to 3.24 Å [anticuboctahedron]", "Hf2": "12 Hf at 3.13 to 3.22 Å [anticuboctahedron]", "Hf4": "4 Sc (2 at 3.14 and 2 at 3.34 Å) and 8 Hf (4 at 3.14, 2 at 3.18 and 2 at 3.22 Å) [anticuboctahedron]", "Hf5": "6 Hf (2 at 3.12, 2 at 3.17 and 2 at 3.22 Å) and 6 Sc (4 at 3.16 and 2 at 3.31 Å) [anticuboctahedron]"}, "lowest_mixture_of_other_formulas": [{"formula": "ScHf5", "space_group": "P-62m", "share_of_atoms": 0.75, "formation_energy_eV_per_atom": -0.006, "structure_is_from": "the Materials Project"}, {"formula": "Sc", "share_of_atoms": 0.25}], "energy_above_that_mixture_meV_per_atom": 16}, "structure": {"cell": {"a": 3.216, "b": 5.075, "c": 11.304}, "sites": [["Sc", "1a", 0, 0, 0], ["Sc", "1b", 0, 0.5, 0.1683], ["Sc", "1c", 0.5, 0, 0.2645], ["Hf", "1a", 0, 0, 0.509], ["Hf", "1b", 0, 0.5, 0.6707], ["Hf", "1c", 0.5, 0, 0.7515], ["Hf", "1d", 0.5, 0.5, 0.4277], ["Hf", "1d", 0.5, 0.5, 0.9119]], "relaxed_in": "r²SCAN", "before_relaxation": {"source": "a calculated one from the Alexandria database", "space_group": "Pmm2", "cell": {"a": 3.214, "b": 5.068, "c": 11.271}, "sites": [["Sc", "1a", 0, 0, 0], ["Sc", "1b", 0, 0.5, 0.1683], ["Sc", "1c", 0.5, 0, 0.2625], ["Hf", "1a", 0, 0, 0.5075], ["Hf", "1b", 0, 0.5, 0.6701], ["Hf", "1c", 0.5, 0, 0.7517], ["Hf", "1d", 0.5, 0.5, 0.4268], ["Hf", "1d", 0.5, 0.5, 0.9128]]}}, "notes_on_the_results": {"notes": ["The relaxed crystal is itself among the listed phases, one from Alexandria.", "The magnetic order is undecided, since the lowest states are too close to rank with confidence. DFT often gives a metal weak moments that the real one lacks, so this one's may not be real.", "Its states at the Fermi level have no value with spin–orbit coupling, since the ground state and the further runs with it and without it don't all have the same net moment, which may or may not be the coupling's doing."]}, "run_times": {"relaxation_and_ground_state": ["The learned potential PET-MAD, first guess at the structure, which DFT may not use (8 atoms): 13 s on 4 vCPUs (AMD EPYC).", "r²SCAN single point, 13 runs (8 atoms): from 33 s (216 k-points, light settings) to 1.9 min (216 k-points, spin-polarised, light settings) on 4 vCPUs (Intel Xeon), summing to 17 min.", "r²SCAN single point (8 atoms, 462 k-points, spin-polarised): 27 s on 16 vCPUs (AMD EPYC).", "r²SCAN relaxation, 2 runs (8 atoms, 216 k-points, spin-polarised, 5 steps): 25 to 34 s each on 16 vCPUs (AMD EPYC).", "r²SCAN single point with band energies (8 atoms, 462 k-points, bands at 228 k-points, spin-polarised): 37 s on 16 vCPUs (AMD EPYC).", "r²SCAN single point with density of states, 2 runs (8 atoms, 120 k-points, 960-point k-mesh for the density of states, spin-polarised): 22 to 23 s each on 16 vCPUs (AMD EPYC).", "r²SCAN+SOC single point with density of states (8 atoms, 120 k-points, 960-point k-mesh for the density of states): 61 s on 16 vCPUs (AMD EPYC).", "Together these used 2.2 vCPU-hours."]}}